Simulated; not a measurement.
{"formula": "CoNi2Ir", "space_group": "Pmm2", "property": "Mössbauer parameters", "of": {"nucleus": "193Ir"}, "method": {"name": "r²SCAN", "program": "dft", "known_error": "These runs use the DFT code's usual PAW data, as the ground state did."}, "notes": ["The hyperfine field rests on the calculated magnetic order, leaves out its orbital and dipolar parts, which can be as large, and isn't given as a value. It has hardly been tested at this nucleus, and may be several times off.", "Spin–orbit coupling is left out, which can move the gradients at and beside Ir. In our tests it moved some heavy elements' by next to nothing, and Bi's in Bi₂Se₃ by over half.", "The gradients are those of the magnetic state, whose order, uneven filling of the orbitals or slight distortion can give a site a gradient or an asymmetry that the structure's symmetry forbids.", "The remaining notes are on the crystal's structure and ground state.", "r²SCAN puts the magnetic metals Cr, Fe and Co too low in energy beside many of their compounds, so one that has been made can seem unstable, most of all where that element is among its competing phases.", "The magnetic orders were compared without spin–orbit coupling, which is strong on Ir, and can change which is lowest.", "r²SCAN can give a metal moments that are too large, or that the real one lacks, and can choose the wrong order."], "structure": {"cell": {"a": 2.586, "b": 4.123, "c": 4.417}, "sites": [["Co", "1a", 0, 0, 0], ["Ni", "1c", 0.5, 0, 0.486], ["Ni", "1d", 0.5, 0.5, 0.1698], ["Ir", "1b", 0, 0.5, 0.6684]], "relaxed_in": "r²SCAN", "starting_structure": "a calculated one from the Alexandria database"}, "values": {"sites": {"Ir": {"isomer_shift_mm_per_s": 0.92, "quadrupole_splitting_mm_per_s": -1.33, "Vzz_1e21_V_per_m2": -8.42, "asymmetry": 0.4, "Vzz_axis": "along a (towards a neighbouring Ir)", "contact_hyperfine_field_T": null}}}, "ground_state": {"method": "r²SCAN", "program": "dft", "energy_above_hull_meV_per_atom": 40, "magnetic_order": "ferromagnetic"}, "notes_on_the_results": {"notes": ["The parameters are for atoms at rest. Velocities are for the γ ray of 73 keV. The splitting has the sign of eQVzz, for the ground level's tabulated quadrupole moment Q of +751 mb (Stone, IAEA, INDC(NDS)-0833, 2021).", "At Ir the calculation gives a contact hyperfine field of −27.3 T, counted as positive along the crystal's net spin moment.", "By Löwdin's projections in the DFT code, Ir's d orbitals hold 8.05 electrons, and dxy + dx²−y² − (dxz + dyz)/2 − dz² is +0.09, with z along the axis of Vzz. These counts move charge from anions to cations, so they compare only between sites with like neighbours, and to about 0.03 electron. A positive imbalance makes Vzz more positive, but uneven p orbitals, which aren't counted, often outweigh it.", "The isomer shift is against Ir metal, from the density at the nucleus by a straight line that is fitted to the measured shifts of 7 sites. So few sites make the known error itself unsure, and five of them are complex ions, which we calculated in salts of our own choice."]}, "run_times": {"this_property": ["r²SCAN single point with electric field gradients (4 atoms, 20,520 k-points, spin-polarised): 2.1 min on 16 vCPUs (Intel Xeon).", "r²SCAN single point with electric field gradients on a coarser k-mesh as a check (4 atoms, 8,008 k-points, spin-polarised): 82 s on 16 vCPUs (Intel Xeon).", "r²SCAN single point (4 atoms, 4,356 k-points, spin-polarised): 1.9 min on 16 vCPUs (Intel Xeon).", "Together these used 87 vCPU-minutes."]}}